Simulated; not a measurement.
{"formula": "Y8Au3Te4Se", "space_group": "R-3m", "property": "plasma frequency and Fermi velocity", "method": {"name": "r²SCAN+rVV10", "program": "The DFT code and BoltzTraP2 26.3.1", "known_error": "In our tests on 28 metals, its plasma frequencies missed the measured ones by 13% in the median and were mostly too high, most of all in the magnets Fe and FeSn, at 1.7 and 2.6 times the measured."}, "notes": ["BoltzTraP2 interpolated the bands from 1024 irreducible k-points. The sums over the Fermi surface are at 300 K, without spin–orbit coupling. The plasma frequency is Drude's, unscreened. All electrons are taken to have one mean free path λ, which isn't calculated. Correlations that make electrons heavier are left out."], "structure": {"cell": {"a": 8.358, "c": 21.624}, "sites": [["Y", "6c", 0, 0, 0.2415], ["Y", "18h", 0.1649, 0.8351, 0.0908], ["Au", "9d", 0.5, 0, 0.5], ["Te", "3a", 0, 0, 0], ["Te", "9e", 0.5, 0, 0], ["Se", "3b", 0, 0, 0.5]], "relaxed_in": "r²SCAN+rVV10", "starting_structure": "a calculated one from the Alexandria database"}, "values": {"plasma_frequency_eV": 2.12, "rms_fermi_velocity_1e5_m_per_s": 2.69, "resistivity_times_mean_free_path_1e-16_ohm_m2": 32.7, "lowest_plasma_frequency_eV": 1.97, "highest_plasma_frequency_eV": 2.39, "resistivity_times_mean_free_path_along_best_axis_1e-16_ohm_m2": 28.1, "resistivity_times_mean_free_path_along_worst_axis_1e-16_ohm_m2": 35.6}, "ground_state": {"method": "r²SCAN+rVV10", "program": "dft", "energy_above_hull_meV_per_atom": 55, "magnetic_order": "none"}, "notes_on_the_results": {"notes": ["The plasma frequency is 1.97 eV in the ab plane and 2.39 along c, with a root mean square of 2.12. On their own k-mesh, these sums have 0.65 states per eV and atom at the Fermi level.", "The resistivity times λ is 35.6 × 10⁻¹⁶ Ω m² in the ab plane and 28.1 along c, with a harmonic mean of 32.7."]}, "run_times": {"this_property": ["r²SCAN+rVV10 single point with band energies, 9 runs (16 atoms, 5×5×5 k-mesh): from 10 s (bands at 32 k-points) to 80 s (bands at 320 k-points) on 16 vCPUs, summing to 6.0 min.", "BoltzTraP2, band interpolation and Boltzmann transport, 5 runs (16 atoms, 8 bands): from 3 s (32 irreducible k-points) to 8 s (1,024 irreducible k-points) on 4 vCPUs (Intel Xeon), summing to 20 s.", "Together these used 97 vCPU-minutes."]}}